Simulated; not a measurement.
{"formula": "Ga2Te2S", "space_group": "Imm2", "property": "Pockels effect", "method": {"name": "r²SCAN perturbation theory for χ⁽²⁾, the Raman tensors and the Born charges, and r²SCAN+rVV10 finite displacements for the vibrations at Γ, in a clamped cell at 0 K and at low optical frequency", "program": "The DFT code, with our own scripts for combining those by Veithen, Gonze and Ghosez's formula", "known_error": "In our tests on ten bulk crystals with gaps over 1.5 eV in r²SCAN, a main entry was typically 16% from the measured one and 0.6 to 1.3 times it, but three or four times off against films of AlN and GaN, and other entries were rougher."}, "notes": ["r is in Voigt's notation, with x, y and z along a, b and c. Symmetry gives the entries that aren't listed, and all change sign in the inverted crystal.", "Each largest value is over all polarisations of the light and directions of the field. The field's sense, which isn't given, is the one that makes r positive, and its parts' signs follow that.", "A field E changes the refractive index n by −n³rE/2.", "The values leave out spin–orbit coupling.", "The remaining notes are on the crystal's structure and ground state.", "The gap in r²SCAN+rVV10 is typically 20 to 30% too narrow, by our tests.", "With spin–orbit coupling a gap in r²SCAN+rVV10 is usually too narrow, so it needn't be nearer the real one than the gap without."], "values": {"largest_r_pm_per_V": 6.28, "largest_n3r_pm_per_V": 138, "largest_n3r_over_the_permittivity_along_the_field_pm_per_V": 11.7, "of_the_largest_r": {"light_polarised": "at θ = 49° from z and φ = 0° from x", "field": "at θ = 59° from z and φ = 0° from x", "electrons_part_pm_per_V": 4.8, "ions_part_pm_per_V": 1.48, "clamped_permittivity_along_the_field": 12.9, "vibrations_that_give_most": [{"frequency_cm-1": 86, "part_pm_per_V": 1.88, "kinetic_energy": "92% on S"}, {"frequency_cm-1": 176, "part_pm_per_V": -0.66, "kinetic_energy": "64% on Ga and 36% on Te"}, {"frequency_cm-1": 148, "part_pm_per_V": 0.41, "kinetic_energy": "53% on Ga, 29% on S and 18% on Te"}]}, "of_the_largest_n3r_over_the_permittivity": {"light_polarised": "at θ = 59° from z and φ = 0° from x", "field": "at θ = 33° from z and φ = 0° from x", "refractive_index": 2.833, "r_pm_per_V": 5.62, "electrons_part_pm_per_V": 4.43, "ions_part_pm_per_V": 1.19, "clamped_permittivity_along_the_field": 10.9, "vibrations_that_give_most": [{"frequency_cm-1": 86, "part_pm_per_V": 1.04, "kinetic_energy": "92% on S"}, {"frequency_cm-1": 148, "part_pm_per_V": 0.65, "kinetic_energy": "53% on Ga, 29% on S and 18% on Te"}]}, "r_pm_per_V": {"r51": 5.44, "r13": 4.24, "r23": -3.65, "r42": -3.52, "r33": 1.87}, "electrons_parts_pm_per_V": {"r51": 4.01, "r13": 3.48, "r23": -3.37, "r42": -3.85, "r33": 1.68}, "ions_parts_pm_per_V": {"r51": 1.43, "r13": 0.76, "r23": -0.28, "r42": 0.33, "r33": 0.19}, "refractive_indices_for_light_polarised": {"along a": 2.888, "along b": 2.876, "along c": 2.69}}, "structure": {"cell": {"a": 4.109, "b": 11.98, "c": 5.752}, "sites": [["Ga", "4d", 0, 0.1501, 0], ["Te", "4d", 0, 0.3463, 0.2066], ["S", "2a", 0, 0, 0.2287]], "relaxed_in": "r²SCAN+rVV10", "starting_structure": "a calculated one, made by putting other elements into a structure from the Materials Project or the Crystallography Open Database and relaxing it with the learned potential PET-OMat"}, "ground_state": {"method": "r²SCAN+rVV10", "program": "dft", "energy_above_hull_meV_per_atom": 35, "magnetic_order": "none"}, "notes_on_the_results": {"notes": ["The electrons' response keeps r²SCAN's own gap, which is about 1.8 eV on its k-mesh, though a mesh can miss the band edges. The cell is clamped, as above its acoustic resonances, so the part that a piezoelectric strain adds is left out.", "The product n³r is largest for about the same light and field as r."]}, "run_times": {"this_property": ["r²SCAN DFPT Raman tensors and χ⁽²⁾ with their ground state (5 atoms, 72 k-points, 576-point k-mesh for the density and further k-points of its own for the field's response): 97 s on 16 vCPUs (AMD EPYC).", "r²SCAN+rVV10 finite-difference Γ-point phonons with their ground state (5 atoms, 120 k-points): 18 s on 16 vCPUs (AMD EPYC).", "r²SCAN DFPT permittivity and Born charges with their ground state (5 atoms, 120 k-points, 360-point k-mesh for the density and further k-points of its own for the field's response): 2.0 min on 4 vCPUs (Intel Xeon).", "Together these used 39 vCPU-minutes."]}}